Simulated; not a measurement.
{"formula": "Ce3ScO4Br4", "space_group": "Amm2", "property": "effective masses", "method": {"name": "r²SCAN+rVV10 without spin–orbit coupling or phonons, as the bare bands' conductivity masses, averaged over each edge's carriers at 300 K", "program": "The DFT code and BoltzTraP2 26.3.1"}, "notes": ["A carrier's mass is the harmonic mean over directions.", "The distance to the next band is the least at one k-point, among the states within 0.1 eV of the edge.", "The moments are held in their order, which a real crystal may have lost at 300 K. Another order, even of nearly the same energy, can halve or double a heavy mass.", "Values are capped at 50 mₑ. A heavier mass is only rough, and the interpolation's noise can make it far too light.", "The remaining notes are on the crystal's structure and ground state.", "r²SCAN leaves the 4f electron of trivalent Ce at the Fermi level, which can make an insulator a metal. A partly filled 4f shell has several states in r²SCAN, and a calculation can end in one that is up to 0.1 eV per atom above the lowest.", "Beside the open 4f shell of trivalent Ce, Eu or Yb, the gap in r²SCAN+rVV10 usually opens at the 4f levels, and was 4 to 8 times too narrow in our tests on five oxides.", "r²SCAN+rVV10 can choose the wrong magnetic order, or give one to a crystal that really has none."], "caution": "Some of these results are doubtful; see the notes after them.", "structure": {"cell": {"a": 3.95, "b": 7.918, "c": 15.575}, "sites": [["Ce", "2a", 0, 0, 0], ["Ce", "4e", 0.5, 0.2493, 0.1623], ["Sc", "2a", 0, 0, 0.5289], ["O", "2b", 0.5, 0, 0.0814], ["O", "2b", 0.5, 0, 0.5828], ["O", "4d", 0, 0.2364, 0.5819], ["Br", "2a", 0, 0, 0.2563], ["Br", "2a", 0, 0, 0.7644], ["Br", "4e", 0.5, 0.2348, 0.4109]], "relaxed_in": "r²SCAN+rVV10", "starting_structure": "a calculated one, made by putting other elements into a structure from the Materials Project or the Crystallography Open Database and relaxing it with the learned potential PET-OMat"}, "values": {"electron_mass_mₑ": 8.1, "electron_masses_by_direction_mₑ": {"along b": 5.9, "along a": 6.2, "along c": 26}, "electron_density_of_states_mass_mₑ": 4.9, "effective_density_of_conduction_states_at_300_K_per_cm3": 2.7e+20, "distance_to_the_next_conduction_band_of_its_spin_eV": 0.0, "hole_mass_mₑ": "over 50", "hole_masses_by_direction_mₑ": {"along a": "over 50", "along b": "over 50", "along c": "over 50"}, "hole_density_of_states_mass_mₑ": 27, "effective_density_of_valence_states_at_300_K_per_cm3": 3.5e+21, "distance_to_the_next_valence_band_of_its_spin_eV": 0.0}, "ground_state": {"method": "r²SCAN+rVV10", "program": "dft", "energy_above_hull_meV_per_atom": 47, "magnetic_order": "antiferromagnetic", "kind_of_order_is_decided_in_this_method": false}, "notes_on_the_results": {"notes": ["Holes: 92 mₑ along a, 150 along b and 4200 along c, with a harmonic mean of 170. Their density-of-states mass, with all bands and valleys, is 26.8 mₑ. At the edge's own wavevector, the next band of its spin lies 0.05 eV lower. Among the states within 0.1 eV of the edge, that vertical distance falls to zero.", "The gap of these bands, 0.69 eV, is well under HSE06's, 3.41, so their edges may be other states than the real ones, or have other shapes.", "The conduction band may be cerium's 4f, which r²SCAN misplaces.", "The magnetic cell is twice as large as the crystal's primitive cell. That folds the bands, so the next band can be the same one, brought from another wavevector.", "The remaining notes are on the crystal's structure and ground state.", "The crystal's relaxation moved far from the starting structure.", "The crystal's strongest bonds, judged by their lengths, formed layers before its relaxation, and now form a three-dimensional network.", "The magnetic order is undecided, since the states that were compared may fill their orbitals differently."], "on_the_method": {"known_error": "We have no test on magnets or on bands as narrow as its electrons' and holes', whose masses depend strongly on the functional, and whose real carriers often hop as small polarons."}}, "run_times": {"this_property": ["r²SCAN+rVV10 single point with band energies, 5 runs (24 atoms, 96 k-points, spin-polarised): from 7.3 min (bands at 133 k-points) to 23 min (bands at 320 k-points) on 16 vCPUs, summing to 71 min.", "BoltzTraP2, band interpolation and Boltzmann transport (24 atoms, 26 bands, 161 irreducible k-points): 9 s on 4 vCPUs (Intel Xeon).", "Together these used 19 vCPU-hours."]}}